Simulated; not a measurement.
{"formula": "Co3MnTe4", "space_group": "P-43m", "property": "plasma frequency and Fermi velocity", "method": {"name": "r²SCAN", "program": "The DFT code and BoltzTraP2 26.3.1", "known_error": "In our tests on 28 metals, its plasma frequencies missed the measured ones by 13% in the median and were mostly too high, most of all in the magnets Fe and FeSn, at 1.7 and 2.6 times the measured."}, "notes": ["BoltzTraP2 interpolated the bands from 245 irreducible k-points. The sums over the Fermi surface are at 300 K, without spin–orbit coupling, averaged over magnetic domains. The plasma frequency is Drude's, unscreened. All electrons are taken to have one mean free path λ, which isn't calculated. Correlations that make electrons heavier are left out.", "These are the figures of the magnetic order that is given, and can change much with that order.", "The remaining notes are on the crystal's structure and ground state.", "r²SCAN can give a metal moments that are too large, or that the real one lacks, and can choose the wrong order.", "r²SCAN puts the magnetic metals Cr, Fe and Co too low in energy beside many of their compounds, so this crystal's energy above the hull may be too high."], "caution": "Some of these results are doubtful; see the notes after them.", "structure": {"cell": {"a": 5.941}, "sites": [["Co", "3c", 0, 0.5, 0.5], ["Mn", "1b", 0.5, 0.5, 0.5], ["Te", "4e", 0.2405, 0.2405, 0.2405]], "relaxed_in": "r²SCAN", "starting_structure": "a guess, made by putting other elements into a known structure and scaling its cell"}, "values": {"plasma_frequency_eV": 0.55, "rms_fermi_velocity_1e5_m_per_s": 1.4, "resistivity_times_mean_free_path_1e-16_ohm_m2": 273}, "ground_state": {"method": "r²SCAN", "program": "dft", "energy_above_hull_meV_per_atom": 120, "magnetic_order": "antiferromagnetic"}, "notes_on_the_results": {"notes": ["On their own k-mesh, these sums have 0.15 states per eV and atom at the Fermi level.", "A plasma frequency under 0.2 eV may be mostly the k-mesh's noise.", "In this method it has few carriers, whose number rests on a slight overlap of the bands, so these figures are only rough.", "The remaining notes are on the crystal's structure and ground state.", "Started from a learned potential's guess instead, DFT relaxes the crystal into another form, with space group Cm and 25.76 Å³ per atom, which is 6 meV per atom lower, and which the energy above the hull doesn't count.", "In its magnetic order, a distortion strains the crystal by up to 2.2% and shifts atoms by up to 0.08 Å, which is averaged out in the structure that is given.", "The ground state's bands, in r²SCAN, touch or overlap only slightly, and that functional can close a real gap."]}, "run_times": {"this_property": ["r²SCAN single point with band energies, 5 runs (16 atoms, 216 k-points, spin-polarised): from 85 s (bands at 42 k-points) to 3.5 min (bands at 320 k-points) on 16 vCPUs (AMD EPYC), summing to 13 min.", "BoltzTraP2, band interpolation and Boltzmann transport, 3 runs (16 atoms, 14 bands): from 3 s (42 irreducible k-points) to 3 s (245 irreducible k-points) on 4 vCPUs (Intel Xeon), summing to 9 s.", "Together these used 3.4 vCPU-hours."]}}